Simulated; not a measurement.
{"formula": "K2Co3Se4", "space_group": "Fmmm", "property": "effective masses", "method": {"name": "r²SCAN without spin–orbit coupling or phonons, as the bare bands' conductivity masses, averaged over each edge's carriers at 300 K", "program": "The DFT code and BoltzTraP2 26.3.1", "known_error": "We have no test on magnets or on bands as narrow as its holes', whose masses depend strongly on the functional, and whose real carriers often hop as small polarons."}, "notes": ["A carrier's mass is the harmonic mean over directions.", "The distance to the next band is the least at one k-point, among the states within 0.1 eV of the edge.", "The moments are held in their order, which a real crystal may have lost at 300 K. Another order, even of nearly the same energy, can halve or double a heavy mass.", "Values are capped at 50 mₑ. A heavier mass is only rough, and the interpolation's noise can make it far too light.", "The remaining notes are on the crystal's structure and ground state.", "r²SCAN can choose the wrong magnetic order, or give one to a crystal that really has none."], "caution": "Some of these results are doubtful; see the notes after them.", "structure": {"cell": {"a": 5.926, "b": 10.195, "c": 13.732}, "sites": [["K", "8i", 0, 0, 0.3495], ["Co", "4a", 0, 0, 0], ["Co", "8e", 0.25, 0.25, 0], ["Se", "16m", 0, 0.1663, 0.1149]], "relaxed_in": "r²SCAN", "starting_structure": "a calculated one from the Alexandria database"}, "values": {"electron_mass_mₑ": 1.9, "electron_masses_by_direction_mₑ": {"along a": 1.0, "along b": 2.3, "along c": 5.8}, "electron_density_of_states_mass_mₑ": 2.9, "effective_density_of_conduction_states_at_300_K_per_cm3": 1.2e+20, "distance_to_the_next_conduction_band_of_its_spin_eV": 0.19, "hole_mass_mₑ": 6.8, "hole_masses_by_direction_mₑ": {"along b": 4.4, "along a": 4.8, "along c": "over 50"}, "hole_density_of_states_mass_mₑ": 11, "effective_density_of_valence_states_at_300_K_per_cm3": 9.3e+20, "distance_to_the_next_valence_band_of_its_spin_eV": 0.0}, "ground_state": {"method": "r²SCAN", "program": "dft", "energy_above_hull_meV_per_atom": 72, "magnetic_order": "antiferromagnetic", "kind_of_order_is_decided_in_this_method": false}, "notes_on_the_results": {"notes": ["Holes: 4.38 mₑ along b, 4.78 along a and 300 along c, with a harmonic mean of 6.80. Their density-of-states mass, with all bands and valleys, is 11.1 mₑ. At the edge's own wavevector, the next band of its spin lies 0.03 eV lower. Among the states within 0.1 eV of the edge, that vertical distance falls to zero.", "The gap of these bands, 1.08 eV, is well under HSE06's, 1.91, but HSE06 can overstate the gaps of such compounds, so either may be the nearer.", "The magnetic cell is twice as large as the crystal's primitive cell. That folds the bands, so the next band can be the same one, brought from another wavevector.", "The remaining notes are on the crystal's structure and ground state.", "The crystal lies 72 meV per atom above another structure of this formula, one from our own calculations in space group Ibam.", "The magnetic order is undecided, since the lowest states are too close to rank with confidence.", "The gap depends on the order: in r²SCAN and on the same k-points, another state, with a net moment of 3.0 μB per formula unit, has a gap that is 0.19 eV narrower.", "Without a U, the gap in r²SCAN of a compound with moments on an open d shell can be several times too narrow."]}, "run_times": {"this_property": ["r²SCAN single point with band energies, 6 runs (18 atoms, 96 k-points, spin-polarised): from 19 s (bands at 2 k-points) to 2.5 min (bands at 320 k-points) on 16 vCPUs, summing to 6.5 min.", "BoltzTraP2, band interpolation and Boltzmann transport (18 atoms, 24 bands, 464 irreducible k-points): 11 s on 4 vCPUs (AMD EPYC).", "Together these used 1.7 vCPU-hours."]}}